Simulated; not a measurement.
{"formula": "AgCrTeF2", "space_group": "P4/mmm", "property": "lattice thermal conductivity", "of": {"temperature_K": 600}, "method": {"name": "the phonons' Boltzmann equation with three-phonon, four-phonon and isotope scattering but none by electrons or spins, and wave-like tunnelling between branches, on forces from r²SCAN", "program": "The DFT code, phono3py 4.13 and FourPhonon 1.3, with our own scripts for the force constants", "known_error": "In our tests near 300 K, some in PBEsol, crystals that were too anharmonic for this method or had imaginary modes came out at 0.3 to 4 times the measured value."}, "notes": ["The crystal is taken as perfectly ordered, and any mixing of its elements on one kind of site, as in a solid solution, would usually lower the conductivity, and greatly if their masses differ widely.", "The forces are those of the antiferromagnetic state that was calculated, at 0 K. Heat that the spins carry is left out, and so is their scattering of phonons. That scattering would lower the lattice's part, above all where the spins are disordered. In r²SCAN the crystal has no gap, or one of under 0.1 eV. Heat that electrons carry, which is most of a good metal's, is left out, and so is their scattering of phonons. In our test, InAs, InSb and black phosphorus, whose calculated gaps are under 0.1 eV, came within 13% of their measured conductivities. Cu, TiC and θ-TaN came within 15% of the lattice's part in published calculations that have that scattering, but W was 4 times as high. Al was about 2 to 3.5 times as high as published even without it. TiN, HfN, TaC and NbC, which were checked for their high values, were 4 to 9 times as high as published lattice parts.", "The supercells' electrons are smeared by 0.2 eV, which weakens any anomaly that comes from the Fermi surface.", "Wavevectors q are in the reciprocal axes of the conventional cell.", "The values leave out spin–orbit coupling.", "The remaining notes are on the crystal's structure and ground state.", "Without a U, r²SCAN can turn an insulating oxide or halide with moments into a metal.", "r²SCAN can give a metal moments that are too large, or that the real one lacks, and can choose the wrong order."], "caution": "Some of these results are doubtful; see the notes after them.", "structure": {"cell": {"a": 3.929, "c": 5.833}, "sites": [["Ag", "1a", 0, 0, 0], ["Cr", "1d", 0.5, 0.5, 0.5], ["Te", "1c", 0.5, 0.5, 0], ["F", "2e", 0, 0.5, 0.5]], "relaxed_in": "r²SCAN", "starting_structure": "a calculated one from the Alexandria database"}, "values": {"conductivity_W_per_m_K": null}, "ground_state": {"method": "r²SCAN", "program": "dft", "energy_above_hull_meV_per_atom": 113, "magnetic_order": "antiferromagnetic"}, "notes_on_the_results": {"notes": ["The conductivity isn't settled, since in displacements as large as thermal motion's at 600 K the cubic forces are 31.8% of the harmonic ones, and we trust force constants of the lattice at rest only up to 30%. Its phonons' widths are on average 7.5% of their frequencies. The fitted force constants give no imaginary phonon.", "The solution itself came to 3.46 W/(m K), as a mean over directions. That and the figures below may be far off, and count as no values. In our tests, crystals that were too anharmonic mostly came out at 0.4 to 0.9 times their measured conductivities, but CuI at 4 times. The force constants were fitted to the forces in 30 randomly displaced supercells, without the long-range forces of Born charges, which need a gap.", "By direction, the solution came to 4.81 W/(m K) in the plane of a and b, and 0.76 along c.", "The heat capacity is 2.24 MJ/(m³ K). In displacements as large as classical thermal motion's, the cubic forces are 32% of the harmonic ones. The strongest bonds set that figure, which says little of a loosely held atom. Over all the modes, most of which carry little heat, the phonons' widths are on average 7.5% of their frequencies, and would be 3.9% without four-phonon scattering. Four-phonon collisions make 29% of the scattering of those that carry the heat.", "Half of the heat is carried by phonons below 109 cm⁻¹, and nine tenths below 261, in a spectrum that reaches 502 and whose widest gap runs from 354 to 441. Half is carried by free paths of over 4.1 nm, in modes that hold 7.4% of the heat capacity. Half is carried by phonons that are faster than 3.6 km/s, and half by those that live longer than 0.96 ps. These medians follow whichever modes still carry the heat, so more scattering can raise them. Those figures are of the mean over directions. In the worst one, half of the heat is carried by modes that hold 0.32% of the heat capacity, and the carriers' velocities have a median component that way of 1.5 km/s, and their lifetimes a median of 3.9 ps. In the best, those are 4.0%, 3.0 km/s and 0.93 ps.", "By frequency, in steps of 50 cm⁻¹ from zero, the shares of the heat are 17, 26, 22, 11, 10 and 10%, with 5% above 300. By branch, counted from the lowest at each wavevector, the first 6 carry 8, 9, 8, 7, 20 and 10%, and the other 9 together 38%.", "These are the 8 modes with the largest shares of the heat on this mesh of 2,475 wavevectors, each with its number of equivalent wavevectors, its frequency, speed and lifetime, and their joint share: branch 1 at q = (1/15, 0, 0), ×4, 9 cm⁻¹, 1.6 km/s, 210 ps, 2.4%; branch 1 at q = (1/15, 1/15, 0), ×4, 13 cm⁻¹, 1.6 km/s, 100 ps, 1.0%; branch 3 at q = (1/15, 0, 1/11), ×8, 33 cm⁻¹, 4.5 km/s, 4.8 ps, 0.7%; branch 5 at q = (2/15, 1/15, 4/11), ×16, 82 cm⁻¹, 4.5 km/s, 3.2 ps, 0.7%; branch 1 at q = (1/15, 1/15, 1/11), ×8, 22 cm⁻¹, 2.6 km/s, 15 ps, 0.6%; branch 3 at q = (1/15, 0, 0), ×4, 32 cm⁻¹, 4.8 km/s, 6.6 ps, 0.6%; branch 5 at q = (2/15, 1/15, 2/11), ×16, 81 cm⁻¹, 4.3 km/s, 3.1 ps, 0.6%; branch 2 at q = (1/15, 0, 1/11), ×8, 20 cm⁻¹, 2.8 km/s, 10 ps, 0.6%. The modes nearest Γ also stand for the longer waves that the mesh misses, so their shares, and those of the lowest frequencies, depend on the mesh. The four-phonon rates are sampled at random, so the lifetime and share of a mode that is scattered mostly that way can be far off.", "It would be 66% higher without four-phonon scattering, the same with one isotope of each element, and 10% lower by relaxation times, which treat every collision as resisting the flow. The rise without four-phonon scattering is more than those collisions' share suggests, partly since it rests on modes with little other scattering, which are sampled coarsely. Tunnelling between modes gives 5% of it, or 0.19 W/(m K), which is left out of the shares of the heat above. Our own correction for the longest sound waves, which phono3py's mesh samples poorly, gives 3% of the conductivity. In grains of 100 nm, whose walls scatter every phonon, it is 3.16 W/(m K), or 91% as much. That includes 0.19 W/(m K) of tunnelling, which was calculated again with the walls' scattering added to the modes' widths. Of the heat in those grains, tunnelling aside, half is carried below 114 cm⁻¹ and nine tenths below 264, and the lowest three branches carry 21%. With tunnelling, the conductivity within such a grain is 4.44 W/(m K) along a, 4.44 along b and 0.60 along c. Tunnelling isn't calculated again for the mean values without four-phonon scattering and with one isotope of each element, but is held at 0.19 W/(m K).", "By the fitted force constants, the lowest optical mode at Γ is 44 cm⁻¹, moving the atoms mostly along c, with 67% of its kinetic energy on Ag and 21% on Te; and the lowest mode of the waves that double the cell, at M, is 24 cm⁻¹, moving the atoms mostly along c, with 100% of its kinetic energy on Ag. Under 40 cm⁻¹ the fit can be off by tens of cm⁻¹, and can hide a weak instability. A mode can be low because its atoms are heavy, so these shares needn't show which atom is held most loosely.", "At 600 K its phonons are strongly damped. Heat then also shifts their frequencies, which is left out, and can change the value by a third or more.", "A separate calculation of its harmonic spectrum, by frozen waves, found no imaginary mode at its own wavevectors."]}, "run_times": {"this_property": ["Drawing of randomly displaced supercells: 2 s on 4 vCPUs (AMD EPYC).", "r²SCAN single point, 34 runs (spin-polarised): from 37 s (60 atoms, 18 k-points) to 14 min (100 atoms, 3×3×3 k-mesh) on 16 vCPUs, summing to 1.7 h.", "phono3py and FourPhonon, phonon Boltzmann transport with three-phonon scattering and randomly sampled four-phonon processes, after a fit of force constants to given forces (5 atoms, 2,475 three-phonon q-points): 5.0 min on 16 vCPUs (AMD EPYC).", "Together these used 28 vCPU-hours."]}}